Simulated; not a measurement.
{"material": "Nb(110) on NbB(010) (CrB structure)", "family": "metal films on ceramics with which they would react", "design": {"metal": "Nb(110)", "substrate": "NbB(010)"}, "interface": "Nb(110) on NbB(010) (CrB structure)", "metal_structure": "bcc", "model": "A clean film on a clean face, at 0 K. It is strained to a common cell with at least six of its atoms to a layer, and never to a smaller one or a multiple of that, even where the two lattices match, so it usually meets the face at many different sites. The work of adhesion is the work to part them, or twice the metal's surface energy if that is less. The contact angle follows from it by the Young–Dupré equation.", "method": "r²SCAN+rVV10 with PAW at 450 eV, in the DFT code. The learned potential PET-MAD searched for the face's reconstruction and the film's placing, and DFT relaxed the lowest that it found, with the ceramic's lower half held and the film's outer layers rigid. There is no dipole correction. Each material's crystal and surface energy, and an insulator's band edges, were calculated once beforehand, and aren't among this design's timed runs.", "check_against_measurements": {"summary": "This method failed its check. On 45 pairs that would react, changes in the work of adhesion were 1.3 J/m² from those of liquid drops, mostly read at second hand, where 0.45 was allowed and predicting none gives 0.94. Under half of the large changes had the right sign. The drops' works were divided by 0.78, for temperature. A real drop lies on the products of its reaction, while this film lies on the unreacted crystal. The angle was not scored, and the height and any barrier are unchecked.", "properties": {}}, "work_of_adhesion_J_per_m2": 4.33, "work_to_part_J_per_m2": 4.33, "work_to_part_before_sides_relax_J_per_m2": 4.77, "work_to_part_by_PET_MAD_J_per_m2": 3.76, "given_back_as_sides_relax_J_per_m2": {"film": 0.37, "ceramic": 0.06}, "contact_angle_degrees": 42, "metal_surface_energy_J_per_m2": 2.48, "ceramic_surface_energy_mean_of_both_faces_J_per_m2": 3.72, "first_layer_above_highest_ceramic_atom_angstrom": 2.28, "first_layer_to_nearest_ceramic_atom": {"Nb–Nb": {"least_angstrom": 2.6, "mean_angstrom": 2.75, "film_atoms": 12, "film_atoms_near_the_least": 12, "near_means_within_angstrom": 0.35}, "Nb–B": {"least_angstrom": 2.84, "mean_angstrom": 3.31, "film_atoms": 12, "film_atoms_near_the_least": 4, "near_means_within_angstrom": 0.35}}, "in_the_top_angstrom_of_a_cell_of_the_bare_face": "1 Nb and 1 B", "area_angstrom2": 93.7, "film_principal_strains": [0.018, -0.0007], "angle_as_laid_between_film_shortest_in_plane_bond_and_face_shortest_repeat_degrees": 34.8, "k_mesh": [3, 3, 1], "crystals": ["NbB is indexed in Cmcm, with a = 3.293 Å, b = 8.729 Å, c = 3.163 Å, as DFT relaxed it. It started from the Crystallography Open Database's entry 1511254, which PET-MAD relaxed first."], "structure_relaxed_by_PET_MAD": {"cell_angstrom": [[-9.879, 0.0, 0.0], [3.293, -9.489, 0.0], [0.0, 0.0, 27.268]], "elements": ["Nb", "Nb", "Nb", "Nb", "Nb", "Nb", "Nb", "Nb", "Nb", "B", "B", "B", "B", "B", "B", "B", "B", "B", "B", "B", "B", "B", "B", "B", "B", "B", "B", "Nb", "Nb", "Nb", "Nb", "Nb", "Nb", "Nb", "Nb", "Nb", "Nb", "Nb", "Nb", "Nb", "Nb", "Nb", "Nb", "Nb", "Nb", "B", "B", "B", "B", "B", "B", "B", "B", "B", "B", "B", "B", "B", "B", "B", "B", "B", "B", "Nb", "Nb", "Nb", "Nb", "Nb", "Nb", "Nb", "Nb", "Nb", "Nb", "Nb", "Nb", "Nb", "Nb", "Nb", "Nb", "Nb", "Nb", "Nb", "Nb", "Nb", "Nb", "Nb", "Nb", "Nb", "Nb", "Nb", "Nb", "Nb", "Nb", "Nb", "Nb", "Nb", "Nb", "Nb", "Nb", "Nb", "Nb", "Nb", "Nb", "Nb", "Nb", "Nb", "Nb", "Nb", "Nb", "Nb", "Nb", "Nb", "Nb", "Nb", "Nb", "Nb", "Nb", "Nb", "Nb", "Nb"], "positions_angstrom": [[0.0, -3.955, 5.5], [-3.293, -3.955, 5.5], [-6.586, -3.955, 5.5], [0.0, -0.792, 5.5], [-3.293, -0.792, 5.5], [-6.586, -0.792, 5.5], [-6.586, -7.118, 5.5], [0.0, -7.118, 5.5], [-3.293, -7.118, 5.5], [-1.647, -5.536, 6.255], [-4.94, -5.536, 6.255], [1.646, -5.536, 6.255], [-1.647, -2.373, 6.255], [-4.94, -2.373, 6.255], [-8.233, -2.373, 6.255], [1.646, -8.698, 6.255], [-1.647, -8.698, 6.255], [-4.94, -8.698, 6.255], [-1.646, -3.954, 7.205], [-4.939, -3.954, 7.205], [-8.232, -3.954, 7.205], [-1.646, -0.791, 7.205], [-4.939, -0.791, 7.205], [-8.232, -0.791, 7.205], [1.647, -7.117, 7.205], [-1.646, -7.117, 7.205], [-4.939, -7.117, 7.205], [-0.0, -5.535, 7.985], [-3.293, -5.535, 7.985], [-6.586, -5.535, 7.985], [-0.0, -2.372, 7.985], [-3.293, -2.372, 7.985], [-6.586, -2.372, 7.985], [-6.586, -8.698, 7.985], [0.0, -8.698, 7.985], [-3.293, -8.698, 7.985], [-1.639, -3.958, 9.812], [-4.931, -3.956, 9.826], [-8.229, -3.942, 9.827], [-1.646, -0.784, 9.81], [-4.938, -0.799, 9.819], [-8.238, -0.782, 9.821], [1.655, -7.11, 9.831], [-1.653, -7.117, 9.834], [-4.938, -7.116, 9.876], [-0.004, -5.528, 10.586], [-3.269, -5.544, 10.632], [-6.589, -5.526, 10.625], [-0.017, -2.361, 10.607], [-3.267, -2.379, 10.603], [-6.583, -2.37, 10.608], [-6.607, -8.688, 10.636], [0.011, -8.702, 10.58], [-3.288, -8.704, 10.623], [-0.002, -3.941, 11.538], [-3.254, -3.966, 11.528], [-6.586, -3.942, 11.58], [-0.034, -0.776, 11.529], [-3.279, -0.803, 11.528], [-6.58, -0.797, 11.554], [-6.6, -7.103, 11.641], [-0.0, -7.114, 11.521], [-3.278, -7.132, 11.653], [-1.594, -5.57, 12.412], [-4.927, -5.512, 12.391], [1.625, -5.484, 12.362], [-1.641, -2.376, 12.416], [-4.927, -2.407, 12.38], [-8.22, -2.32, 12.379], [1.594, -8.66, 12.411], [-1.614, -8.75, 12.352], [-4.95, -8.723, 12.404], [-6.266, -6.895, 14.488], [-13.345, -7.324, 14.465], [-10.65, -8.141, 14.837], [-7.788, -9.281, 14.944], [-5.156, -10.075, 14.826], [-12.437, -10.48, 14.612], [-9.617, -11.165, 14.738], [-6.671, -12.529, 14.725], [-3.82, -13.244, 14.55], [-11.09, -13.647, 14.778], [-11.751, -4.97, 14.98], [-8.922, -6.068, 14.881], [-6.704, -5.162, 17.019], [-13.932, -5.931, 17.046], [-11.183, -6.722, 17.139], [-8.385, -7.512, 17.132], [-5.634, -8.295, 17.056], [-12.852, -9.064, 17.022], [-10.122, -9.878, 17.104], [-7.306, -10.707, 17.12], [-4.535, -11.5, 17.057], [-11.73, -12.228, 17.053], [-8.963, -13.007, 17.125], [-6.143, -13.836, 17.115], [-6.212, -6.72, 19.438], [-13.347, -7.511, 19.438], [-10.603, -8.301, 19.438], [-7.859, -9.092, 19.438], [-5.114, -9.883, 19.438], [-12.249, -10.674, 19.438], [-9.505, -11.464, 19.438], [-6.761, -12.255, 19.438], [-4.017, -13.046, 19.438], [-11.152, -13.836, 19.438], [-11.701, -5.138, 19.438], [-8.956, -5.929, 19.438], [-6.761, -5.138, 21.768], [-13.896, -5.929, 21.768], [-11.152, -6.72, 21.768], [-8.408, -7.511, 21.768], [-5.663, -8.301, 21.768], [-12.798, -9.092, 21.768], [-10.054, -9.883, 21.768], [-7.31, -10.674, 21.768], [-4.566, -11.464, 21.768], [-11.701, -12.255, 21.768], [-8.956, -13.046, 21.768], [-6.212, -13.836, 21.768]]}, "structure_relaxed_by_DFT": {"cell_angstrom": [[-9.879, 0.0, 0.0], [3.293, -9.489, 0.0], [0.0, 0.0, 27.268]], "elements": ["Nb", "Nb", "Nb", "Nb", "Nb", "Nb", "Nb", "Nb", "Nb", "B", "B", "B", "B", "B", "B", "B", "B", "B", "B", "B", "B", "B", "B", "B", "B", "B", "B", "Nb", "Nb", "Nb", "Nb", "Nb", "Nb", "Nb", "Nb", "Nb", "Nb", "Nb", "Nb", "Nb", "Nb", "Nb", "Nb", "Nb", "Nb", "B", "B", "B", "B", "B", "B", "B", "B", "B", "B", "B", "B", "B", "B", "B", "B", "B", "B", "Nb", "Nb", "Nb", "Nb", "Nb", "Nb", "Nb", "Nb", "Nb", "Nb", "Nb", "Nb", "Nb", "Nb", "Nb", "Nb", "Nb", "Nb", "Nb", "Nb", "Nb", "Nb", "Nb", "Nb", "Nb", "Nb", "Nb", "Nb", "Nb", "Nb", "Nb", "Nb", "Nb", "Nb", "Nb", "Nb", "Nb", "Nb", "Nb", "Nb", "Nb", "Nb", "Nb", "Nb", "Nb", "Nb", "Nb", "Nb", "Nb", "Nb", "Nb", "Nb", "Nb", "Nb", "Nb", "Nb", "Nb"], "positions_angstrom": [[0.0, -3.955, 5.5], [-3.293, -3.955, 5.5], [-6.586, -3.955, 5.5], [0.0, -0.792, 5.5], [-3.293, -0.792, 5.5], [-6.586, -0.792, 5.5], [-6.586, -7.118, 5.5], [0.0, -7.118, 5.5], [-3.293, -7.118, 5.5], [-1.647, -5.536, 6.255], [-4.94, -5.536, 6.255], [1.646, -5.536, 6.255], [-1.647, -2.373, 6.255], [-4.94, -2.373, 6.255], [-8.233, -2.373, 6.255], [1.646, -8.698, 6.255], [-1.647, -8.698, 6.255], [-4.94, -8.698, 6.255], [-1.646, -3.954, 7.205], [-4.939, -3.954, 7.205], [-8.232, -3.954, 7.205], [-1.646, -0.791, 7.205], [-4.939, -0.791, 7.205], [-8.232, -0.791, 7.205], [1.647, -7.117, 7.205], [-1.646, -7.117, 7.205], [-4.939, -7.117, 7.205], [0.0, -5.535, 7.985], [-3.293, -5.535, 7.985], [-6.586, -5.535, 7.985], [0.0, -2.372, 7.985], [-3.293, -2.372, 7.985], [-6.586, -2.372, 7.985], [-6.586, -8.698, 7.985], [0.0, -8.698, 7.985], [-3.293, -8.698, 7.985], [-1.641, -3.956, 9.85], [-4.938, -3.957, 9.848], [-8.236, -3.944, 9.865], [-1.647, -0.791, 9.846], [-4.932, -0.803, 9.856], [-8.233, -0.787, 9.839], [1.646, -7.113, 9.875], [-1.645, -7.124, 9.875], [-4.94, -7.12, 9.903], [-0.01, -5.532, 10.61], [-3.276, -5.541, 10.635], [-6.589, -5.529, 10.626], [-0.006, -2.362, 10.613], [-3.276, -2.383, 10.61], [-6.586, -2.373, 10.611], [-6.602, -8.696, 10.64], [0.011, -8.708, 10.603], [-3.29, -8.71, 10.627], [-0.0, -3.937, 11.55], [-3.272, -3.972, 11.548], [-6.584, -3.946, 11.591], [-0.014, -0.779, 11.537], [-3.283, -0.811, 11.544], [-6.585, -0.803, 11.567], [-6.601, -7.103, 11.649], [-0.002, -7.119, 11.585], [-3.279, -7.137, 11.653], [-1.62, -5.558, 12.422], [-4.936, -5.524, 12.386], [1.632, -5.479, 12.373], [-1.642, -2.376, 12.41], [-4.936, -2.412, 12.374], [-8.22, -2.328, 12.38], [1.609, -8.676, 12.42], [-1.624, -8.761, 12.364], [-4.94, -8.721, 12.4], [-6.252, -6.886, 14.499], [-13.368, -7.334, 14.48], [-10.63, -8.107, 14.785], [-7.814, -9.259, 14.922], [-5.203, -10.074, 14.795], [-12.474, -10.457, 14.564], [-9.661, -11.116, 14.655], [-6.654, -12.551, 14.657], [-3.793, -13.27, 14.513], [-11.035, -13.647, 14.724], [-11.707, -4.986, 14.954], [-8.934, -6.09, 14.843], [-6.708, -5.162, 16.959], [-13.922, -5.907, 16.989], [-11.183, -6.7, 17.065], [-8.383, -7.536, 17.062], [-5.648, -8.315, 17.008], [-12.847, -9.055, 16.961], [-10.129, -9.856, 17.016], [-7.305, -10.729, 17.045], [-4.525, -11.504, 16.986], [-11.739, -12.213, 16.98], [-8.987, -12.977, 17.045], [-6.144, -13.85, 17.035], [-6.214, -6.719, 19.312], [-13.349, -7.51, 19.312], [-10.605, -8.301, 19.312], [-7.861, -9.092, 19.312], [-5.117, -9.882, 19.312], [-12.252, -10.673, 19.312], [-9.507, -11.464, 19.312], [-6.763, -12.254, 19.312], [-4.019, -13.045, 19.312], [-11.154, -13.836, 19.312], [-11.703, -5.138, 19.312], [-8.959, -5.929, 19.312], [-6.763, -5.138, 21.643], [-13.898, -5.929, 21.643], [-11.154, -6.719, 21.643], [-8.41, -7.51, 21.643], [-5.666, -8.301, 21.643], [-12.8, -9.092, 21.643], [-10.056, -9.882, 21.643], [-7.312, -10.673, 21.643], [-4.568, -11.464, 21.643], [-11.703, -12.254, 21.643], [-8.959, -13.045, 21.643], [-6.214, -13.836, 21.643]]}, "notes_on_the_results": {"warnings": ["By PET-MAD's energies of known phases, these two would react, by 0.04 eV an atom. This is their contact before any new phase has grown."]}, "run_times": ["search of a film's placings with PET-MAD (120 atoms): 56 s on 16 vCPUs (AMD EPYC).", "r²SCAN+rVV10 relaxation of a slab, 5 runs (48 to 120 atoms): 58 to 230 s each on 16 vCPUs (AMD EPYC, Intel Xeon)."]}